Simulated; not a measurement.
{"formula": "K2Cd2(SO4)3", "space_group": "P2_12_12_1", "property": "spin–orbit splittings at the band edges", "method": {"name": "r²SCAN with spin–orbit coupling", "program": "dft", "known_error": "In our tests on 11 semiconductors with no atom heavier than tellurium, r²SCAN's split-off energies were typically 5% under the measured ones (in Carrier and Wei, arXiv:cond-mat/0403409), while its gaps are usually too narrow, and its spin splittings have had only one test against measurement (Sakano et al., arXiv:1205.3005)."}, "notes": ["The bands, and so the gap, were made self-consistent with spin–orbit coupling, with no atom moved.", "The remaining notes are on the crystal's structure and ground state.", "The gap in r²SCAN is typically 20 to 30% too narrow, by our tests."], "values": {"r²SCAN_gap_without_the_coupling_eV": 4.68, "r²SCAN_gap_with_the_coupling_eV": 4.68, "valence_top_at": "Γ", "conduction_bottom_at": "Γ", "valence_spin_splitting_meV": 0, "valence_spin_splitting_coefficient_α_eV_Å": "under 0.05", "conduction_spin_splitting_meV": 0, "conduction_spin_splitting_coefficient_α_eV_Å": "under 0.05"}, "structure": {"cell": {"a": 10.165, "b": 10.211, "c": 10.307}, "sites": [["K", "4a", 0.0623, 0.0328, 0.0608], ["K", "4a", 0.1939, 0.33, 0.6853], ["Cd", "4a", 0.0723, 0.8959, 0.4096], ["Cd", "4a", 0.1686, 0.6967, 0.841], ["S", "4a", 0.0269, 0.2112, 0.3713], ["S", "4a", 0.132, 1.0006, 0.7147], ["S", "4a", 0.2504, 0.3871, 0.0055], ["O", "4a", 0.0136, 0.5793, 0.1758], ["O", "4a", 0.0308, 0.0981, 0.6826], ["O", "4a", 0.0385, 0.3024, 0.261], ["O", "4a", 0.074, 0.7615, 0.0382], ["O", "4a", 0.0761, 0.9009, 0.8043], ["O", "4a", 0.1177, 0.3301, 0.9882], ["O", "4a", 0.1571, 0.2015, 0.4357], ["O", "4a", 0.1553, 0.6902, 0.4269], ["O", "4a", 0.1798, 0.9336, 0.5957], ["O", "4a", 0.2078, 0.6092, 0.6428], ["O", "4a", 0.2447, 0.0683, 0.7758], ["O", "4a", 0.2449, 0.4764, 0.4565]], "relaxed_in": "r²SCAN", "starting_structure": "a measured one from the Crystallography Open Database"}, "ground_state": {"method": "r²SCAN", "program": "dft", "energy_above_hull_meV_per_atom": 0, "magnetic_order": "none"}, "notes_on_the_results": {"notes": ["Without the coupling, neither edge is a threefold level that lies clear of the other bands, so no split-off energy is given.", "Spins at the valence edge: the band's two branches lie within 1 meV of each other. Near Γ they have no splitting that is linear in k, or one with a coefficient under 0.05 eV Å. The fit gives about 0.006, which is too small to be resolved here.", "Spins at the conduction edge: the band's two branches lie within 1 meV of each other. Near Γ they have no splitting that is linear in k, or one with a coefficient under 0.05 eV Å."]}, "run_times": {"this_property": ["r²SCAN+SOC single point with band energies (76 atoms, 3×3×3 k-mesh, with a search for the band edges over many further k-points): 16 min on 16 vCPUs (Intel Xeon)."]}}